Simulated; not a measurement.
{"formula": "Tb3CuSiS7", "space_group": "P6_3", "property": "electronic permittivity and Born charges", "method": {"name": "HSE06 perturbation theory, with the ions held, on the structure from r²SCAN", "program": "our DFT code", "known_error": "In our tests of HSE06 on 19 crystals without moments, the electronic permittivity was typically 2% from the measured one, and at worst 35% too low, but no tested crystal had 4f in the core."}, "notes": ["The indices and the reflectance, at normal incidence, hold well below the gap and above the vibrations, and the polarisability is by Clausius and Mossotti's relation. A single permittivity is a mean over directions, and the single index and the reflectance follow from the mean electronic permittivity. The principal indices are listed lowest first, and the birefringence is their spread.", "Tensors have x along a and y in the plane of a and b, and a Born tensor is that of the atom at its site's listed position, with a row for each direction of the field. An element's sites are numbered in the structure's order.", "The structure's stability wasn't tested in HSE06.", "The remaining notes are on the crystal's structure and ground state.", "Tb is calculated as trivalent, with its 4f electrons held in the core, so their moment and levels are left out. Its PAW file is pslibrary's, regenerated with an added f projector that was set by agreement with VASP.", "r²SCAN puts Cu's and Ag's filled d levels too high, so such a compound's gap is typically 0.6 to 1.1 eV too narrow, and can close."], "caution": "Some of these results are doubtful; see the notes after them.", "values": {"electronic_permittivity": 6.51, "refractive_index": 2.55, "principal_refractive_indices": [2.518, 2.569, 2.569], "birefringence": 0.051, "reflectance_below_the_gap": 0.191, "electronic_polarisability_Å3_per_formula_unit": 37.4, "electronic_permittivity_tensor": [[6.6, 0, 0], [0, 6.6, 0], [0, 0, 6.34]], "born_charges_e": [{"site": "Tb", "mean": 4.0, "tensor": [[3.42, -0.18, -0.31], [-0.08, 4.82, -0.49], [-0.22, -0.11, 3.76]]}, {"site": "Cu", "mean": 0.33, "tensor": [[0.24, -0.02, 0], [0.02, 0.24, 0], [0, 0, 0.51]]}, {"site": "Si", "mean": 2.92, "tensor": [[2.73, 0.21, 0], [-0.21, 2.73, 0], [0, 0, 3.3]]}, {"site": "S1", "mean": -2.1, "tensor": [[-1.86, -0.06, 0], [0.06, -1.86, 0], [0, 0, -2.6]]}, {"site": "S2", "mean": -2.29, "tensor": [[-2.75, -0.16, -0.07], [-0.27, -1.59, 0.13], [0.02, 0.13, -2.52]]}, {"site": "S3", "mean": -2.1, "tensor": [[-2.52, 0.15, -0.02], [0.25, -2.12, 0.21], [-0.13, 0.16, -1.65]]}]}, "structure": {"cell": {"a": 9.91, "c": 5.696}, "sites": [["Tb", "6c", 0.128, 0.3572, 0], ["Cu", "2a", 0, 0, 0.4608], ["Si", "2b", "1/3", "2/3", 0.589], ["S", "2b", "1/3", "2/3", 0.2205], ["S", "6c", 0.0928, 0.256, 0.4751], ["S", "6c", 0.1076, 0.5842, 0.7367]], "relaxed_in": "r²SCAN", "starting_structure": "a calculated one from the Materials Project"}, "ground_state": {"method": "r²SCAN", "program": "our DFT code", "energy_above_hull_meV_per_atom": 0, "magnetic_order_without_4f_moments": "none"}, "notes_on_the_results": {"notes": ["The field's k-mesh was a little too coarse. So HSE06's response is corrected by two thirds of the change that r²SCAN shows from that mesh to a converged one, since HSE06's electronic permittivity changed by about that share in our tests. Uncorrected, the mean electronic permittivity is 6.40."]}, "run_times": {"this_property": ["Our DFT code, HSE06 single point (24 atoms, 12 k-points): 85 s on 16 vCPUs (AMD EPYC).", "Our DFT code, HSE06 DFPT permittivity and Born charges with their ground state (24 atoms, 12 k-points): 11 min on 32 vCPUs (AMD EPYC).", "Our DFT code, r²SCAN DFPT permittivity and Born charges with their ground state, 2 runs (24 atoms): 86 s (12 k-points) and 9.8 min (45 k-points, 288-point k-mesh for the field's response in a reduced basis) on 16 vCPUs (AMD EPYC).", "Together these used 9.5 vCPU-hours."]}}